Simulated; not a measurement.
{"formula": "MgIn4Bi3", "space_group": "P-1", "property": "Bader charges", "method": {"name": "r²SCAN+rVV10, with Bader's analysis of the density", "program": "our DFT code", "known_error": "In our tests on over 100 crystals, our DFT code's and VASP's mean charges of an element differed by 0.01 e in the median, and by about 0.3 e at most, in perchlorates, where our DFT code's match a calculation with all the electrons."}, "notes": ["Sites are numbered by element in the order of the structure's list, and are given only where an element's atoms differ by 0.05 e or more.", "A Bader charge is not an oxidation state: in a salt it's usually smaller, and in an alloy it also counts how the atoms share the space.", "Our own script averages the atoms' charges, and gives any maximum of the density on a bond between two like atoms of a non-metal or metalloid to those atoms.", "Electrons between the atoms, as in an electride, count as an atom's unless the density has a maximum there.", "The values leave out spin–orbit coupling."], "caution": "The crystal's structure or ground state is in some doubt; see the notes after the results.", "values": {"mean_charges_e": {"Mg": 1.47, "In": 0.06, "Bi": -0.57}, "charges_of_unlike_sites_e": {"In1": 0.16, "In2": 0.14, "In3": -0.21, "In4": 0.16}, "mean_basin_volumes_Å3": {"Mg": 8.6, "In": 27.7, "Bi": 37.0}}, "structure": {"cell": {"a": 6.1, "b": 7.137, "c": 11.609, "alpha": 91.35, "beta": 89.63, "gamma": 114.28}, "sites": [["Mg", "2i", 0.0286, 0.0097, 0.2539], ["In", "2i", -0.0139, 0.4452, 0.2019], ["In", "2i", 0.3915, 0.301, 0.9353], ["In", "2i", 0.4589, 0.9922, 0.7484], ["In", "2i", 0.3327, 0.1923, 0.5254], ["Bi", "2i", 0.1318, 0.736, 0.4287], ["Bi", "2i", 0.1644, 0.8204, 0.0422], ["Bi", "2i", 0.5335, 0.5835, 0.7125]], "relaxed_in": "r²SCAN+rVV10", "starting_structure": "a calculated one from the Alexandria database"}, "ground_state": {"method": "r²SCAN+rVV10", "program": "our DFT code", "energy_above_hull_meV_per_atom": 64, "magnetic_order": "none"}, "notes_on_the_results": {"notes": ["The remaining notes are on the crystal's structure and ground state.", "The crystal's relaxation moved far from the starting structure."]}, "run_times": {"this_property": ["Our DFT code, r²SCAN+rVV10 single point with Bader charges (16 atoms, 224 k-points): 55 s on 16 vCPUs (Intel Xeon)."]}}